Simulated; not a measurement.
{"formula": "BiVSe2", "space_group": "C2", "property": "magnetic ground state among collinear orders", "method": {"name": "r²SCAN", "program": "dft", "known_error": "On metals of V to Ni other than oxides and halides in our tests, it told rightly whether a magnet has a net moment or is an antiferromagnet in 82 of 96, made strong magnets' net moments 14% too large on average, and gave moments to 13 of 22 that have no magnetic order. Its competing phases and elements may have used any of our builds. Put on one zero, their energies agreed within 0.13 meV per atom in nine of ten, but about one magnetic run in fifty ended in another state."}, "notes": ["The moments are spins alone, and a site's is that within a sphere whose radius is about 0.4 of its atom's shortest bond.", "A label such as Se1 counts that element's sites, in the structure's order.", "The values with spin–orbit coupling rest on a further run, with no atom moved and the spins started along c. All the others leave it out.", "Plain r²SCAN's moments in the antiferromagnetic metals that we tested were about right where the measured ones are large, but 1 to 2 μB too high where those are about 2 μB or less. Plain r²SCAN also gives moments, small or large, to many metals that have no magnetic order.", "Without a U, r²SCAN can turn an insulating sulfide or selenide with moments into a metal, as r²SCAN did GaV₄S₈ in our tests, though most such metals had no gap in HSE06 either."], "caution": "Some of these results are doubtful; see the notes after them.", "structure": {"cell": {"a": 17.515, "b": 3.669, "c": 6.171, "beta": 95.57}, "sites": [["Bi", "2a", 0, 0, 0], ["Bi", "2b", 0, 0.3629, 0.5], ["V", "4c", 0.2484, 0.4485, 0.2777], ["Se", "4c", 0.1638, 0.4462, 0.5704], ["Se", "4c", 0.1719, 0.9519, 0.0622]], "relaxed_in": "r²SCAN", "starting_structure": "a calculated one from the Alexandria database"}, "values": {"magnetic_order": "antiferromagnetic", "kind_of_order_is_decided_in_this_method": true, "net_moment_μB_per_formula_unit": 0.0, "site_moments_μB": {"V": [1.79, -1.79], "Se1": [0.11, -0.11], "Se2": [0.08, -0.08]}, "with_spin_orbit": {"sizes_of_spin_moments_μB": {"V": 1.77}}, "without_it_on_the_same_k_points": {"sizes_of_spin_moments_μB": {"V": 1.79}}, "list_of_orders": [{"order": "the ground state's order (spins opposed in none of the V–V pairs at 3.30 Å, none at 3.90 Å and all at 8.92 Å)", "energy_meV_per_magnetic_atom": -10.9}, {"order": "spins opposed in none of the V–V pairs at 3.30 Å, none at 3.90 Å and half at 8.92 Å", "energy_meV_per_magnetic_atom": -5.7}, {"order": "parallel spins", "energy_meV_per_magnetic_atom": 0}, {"order": "spins opposed in none of the V–V pairs at 3.30 Å, all at 3.90 Å and all at 8.92 Å", "energy_meV_per_magnetic_atom": 8.7}, {"order": "spins opposed in all of the V–V pairs at 3.30 Å, none at 3.90 Å and all at 8.92 Å", "energy_meV_per_magnetic_atom": 128}]}, "ground_state": {"method": "r²SCAN", "program": "dft", "energy_above_hull_meV_per_atom": 73}, "notes_on_the_results": {"notes": ["By their coarse meshes of k-points, the list's energies can be several meV off.", "Spins are parallel out to 7.34 Å, and opposed in all of the V–V pairs at 8.95 Å and in all at 8.97 Å. The spins form alternating (100) layers, 8.7 Å apart.", "This is the lowest state found from 12 collinear starts. The list's distances and energies, per V, are from rougher runs with fewer k-points, on the structure relaxed from parallel spins. With the two compared states relaxed and with the full k-points, this state lies 11.7 meV per V below parallel spins. The list leaves out further states, from +19.7 up.", "Spin–orbit coupling takes the ground state's density of states at the Fermi level from 0.17 to 0.22 per eV per atom."]}}